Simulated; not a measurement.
{"formula": "PbEu2I6", "space_group": "R-3m", "property": "band gap", "method": {"name": "HSE06, without phonons or spin–orbit coupling", "program": "our DFT code", "known_error": "In our tests on three rock-salt chalcogenides of divalent europium, HSE06's gap was 1 to 1.5 eV narrower than the measured one, and we have no test on its other compounds."}, "notes": ["With divalent europium this gap depends on the code: VASP's is usually about 0.3 eV narrower than our DFT code's.", "Spin–orbit coupling, which is left out, may narrow this gap.", "In our tests on 186 insulators with lead, it took 0.3 eV off the gap in the median, and up to 1.4.", "HSE06 with spin–orbit coupling isn't set up here for magnets.", "Coordinates of k are in the reciprocal axes of the conventional cell.", "The remaining notes are on the crystal's structure and ground state.", "r²SCAN can make the volume of a compound of divalent Eu 5% too small.", "r²SCAN puts europium's filled 4f states too high, so the real gap may be much wider than r²SCAN's.", "r²SCAN+rVV10 can choose the wrong magnetic order, or give one to a crystal that really has none."], "caution": "The crystal's structure or ground state is in some doubt; see the notes after the results.", "values": {"band_gap_eV": 2.25, "gap_type": "direct", "valence_top_at": "zone-boundary point k = (0, 0, 1.5)", "conduction_bottom_at": "zone-boundary point k = (0, 0, 1.5)", "least_direct_gap_eV": 2.25, "band_gap_with_spin_orbit_eV": null}, "structure": {"cell": {"a": 4.614, "c": 63.161}, "sites": [["Pb", "3a", 0, 0, 0], ["Eu", "6c", 0, 0, 0.4444], ["I", "6c", 0, 0, 0.0821], ["I", "6c", 0, 0, 0.1932], ["I", "6c", 0, 0, 0.304]], "relaxed_in": "r²SCAN+rVV10", "starting_structure": "a calculated one, made by putting other elements into a structure from the Materials Project or the Crystallography Open Database and relaxing it with the learned potential PET-OMat"}, "ground_state": {"method": "r²SCAN+rVV10", "program": "our DFT code", "energy_above_hull_meV_per_atom": 7, "band_gap_eV": 0.48, "band_gap_with_spin_orbit_eV": 0.0, "magnetic_order": "ferromagnetic", "kind_of_order_is_decided_in_this_method": false}, "notes_on_the_results": {"notes": ["Both edges belong to the majority spin.", "The remaining notes are on the crystal's structure and ground state.", "The magnetic order is undecided, since the lowest states are too close to rank with confidence."]}, "run_times": {"this_property": ["Our DFT code, HSE06 single point with band energies (9 atoms, 25 k-points, bands at 5 k-points, spin-polarised): 45 s on 16 vCPUs (AMD EPYC)."]}}